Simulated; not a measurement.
{"formula": "LiMn(AsO4)(CO3)", "space_group": "P2_1", "property": "band gap", "method": {"name": "HSE06, without phonons or spin–orbit coupling", "program": "dft", "known_error": "In our tests on 44 magnetic insulators of 3d metals, HSE06 missed the measured gap, mostly an edge of absorption, by 0.7 eV on average, and was usually too wide."}, "notes": ["Excitations within a partly filled d shell can absorb light far below this gap.", "Coordinates of k are in the reciprocal axes of the conventional cell.", "The remaining notes are on the crystal's structure and ground state.", "r²SCAN+U can choose the wrong magnetic order, or give one to a crystal that really has none."], "caution": "The crystal's structure or ground state is in some doubt; see the notes after the results.", "values": {"band_gap_eV": 3.32, "gap_type": "indirect, but nearly direct", "valence_top_at": "zone-boundary point k = (0.5, 0, 0)", "conduction_bottom_at": "Γ", "least_direct_gap_eV": 3.35, "least_direct_gap_at": "zone-boundary point k = (0.5, 0, 0)", "sizes_of_the_largest_moments_within_atomic_spheres_μB": {"Mn": 2.67}}, "structure": {"cell": {"a": 5.192, "b": 6.316, "c": 8.543, "beta": 93.55}, "sites": [["Li", "2a", 0.2282, 0, 0.3093], ["Mn", "2a", 0.2084, 0.6936, 0.8287], ["C", "2a", 0.2807, 0.7102, 0.5588], ["As", "2a", 0.2783, 0.1898, 0.9292], ["O", "2a", 0.0528, 0.6926, 0.617], ["O", "2a", 0.1327, 0.1804, 0.1], ["O", "2a", 0.1885, 0.3954, 0.8137], ["O", "2a", 0.1972, 0.987, 0.8102], ["O", "2a", 0.3204, 0.7488, 0.4228], ["O", "2a", 0.3992, 0.6983, 0.0235], ["O", "2a", 0.4623, 0.6897, 0.6735]], "relaxed_in": "r²SCAN+U (U = 1.7 eV on Mn)", "starting_structure": "a calculated one from the Alexandria database"}, "ground_state": {"method": "r²SCAN+U", "program": "dft", "energy_above_hull_meV_per_atom": 50, "band_gap_eV": 2.15, "magnetic_order": "antiferromagnetic"}, "notes_on_the_results": {"notes": ["The remaining notes are on the crystal's structure and ground state.", "In rougher runs, whose k-points may differ, another magnetic order lies only 0.2 meV per Mn above the one that is given, and has a gap in r²SCAN+U that is about 0.3 eV wider."]}, "run_times": {"this_property": ["HSE06 single point with band energies (22 atoms, 30 k-points, bands at 9 k-points, spin-polarised): 96 s on 16 vCPUs (Intel Xeon)."]}}